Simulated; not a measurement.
{"formula": "KTl2TmF6", "space_group": "P2_1/c", "property": "band gap", "method": {"name": "HSE06, without phonons or spin–orbit coupling, but for the values that name the coupling", "program": "our DFT code", "known_error": "In our tests on ten halides of Tl or Pb, HSE06 without spin–orbit coupling missed the measured gap by 0.3 eV on average, either way."}, "notes": ["HSE06's band edges were sought on its k-mesh, at points where the ground state's bands lie at or near their edges, and where its own levels pointed to a narrower gap. So a place that symmetry doesn't fix is usually taken from those bands, and is only rough.", "Real 4f levels can lie within the gap, and absorb light below it.", "In our tests on five halides of Tl or Pb, HSE06's gap with the coupling was 0.4 to 1.0 eV narrower than the measured one.", "Coordinates of k are in the reciprocal axes of the conventional cell.", "The remaining notes are on the crystal's structure and ground state.", "Tm is calculated as trivalent, with its 4f electrons held in the core, so their moment and levels are left out. Its PAW file is pslibrary's, regenerated with an added f projector that was set by agreement with VASP.", "Tm's empty 4f level may really lie below the conduction band, and narrow the gap.", "The ground state's values with spin–orbit coupling are our DFT code's without it, plus the changes that VASP finds in r²SCAN, since our DFT code can't add it with our PAW files that hold 4f electrons in the core."], "caution": "The crystal's structure or ground state is in some doubt; see the notes after the results.", "structure": {"cell": {"a": 6.275, "b": 6.68, "c": 11.041, "beta": 124.09}, "sites": [["K", "2a", 0, 0, 0], ["Tl", "4e", 0.2313, 0.0422, 0.7413], ["Tm", "2d", 0.5, 0, 0.5], ["F", "4e", 0.1872, 0.1686, 0.4729], ["F", "4e", 0.264, 0.7402, 0.4407], ["F", "4e", 0.3629, 0.0489, 0.2765]], "relaxed_in": "r²SCAN", "starting_structure": "a calculated one from the Alexandria database"}, "values": {"band_gap_eV": 5.75, "gap_type": "indirect, but nearly direct", "valence_top_at": "near k = (0.03, 0.24, 0.07)", "conduction_bottom_at": "Γ", "least_direct_gap_eV": 5.78, "least_direct_gap_at": "Γ", "band_gap_with_spin_orbit_eV": 5.56, "least_direct_gap_with_spin_orbit_eV": 5.59}, "ground_state": {"method": "r²SCAN", "program": "our DFT code", "energy_above_hull_meV_per_atom": 34, "band_gap_eV": 5.02, "band_gap_with_spin_orbit_eV": 4.83, "magnetic_order_without_4f_moments": "none"}, "notes_on_the_results": {"notes": ["At their nearest, the two edges' k-points lie 0.24 Å⁻¹ apart.", "The gap with spin–orbit coupling is HSE06's, less the 0.19 eV that the coupling takes from the gap in VASP's r²SCAN on this structure. That is only an estimate, and may be too wide, since VASP's band edges weren't searched for. The least direct gap with it is estimated in the same way. The coupling can't be added in our DFT code, since our PAW files with 4f electrons in the core are only scalar-relativistic.", "The remaining notes are on the crystal's structure and ground state.", "The ground state's band edges weren't searched for again with spin–orbit coupling, so its gap with that may be too wide."]}, "run_times": {"this_property": ["Our DFT code, HSE06 single point with band energies (20 atoms, 18 k-points, bands at 8 k-points): 2.7 min on 16 vCPUs (Intel Xeon)."]}}